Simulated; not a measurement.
{"formula": "Li2In2GeSe6", "space_group": "Cc", "property": "relaxed structure and ground state", "method": {"name": "PBE+D3", "program": "dft", "in_general": "The crystal is relaxed with density functional theory in a plane-wave PAW code, using PBE+D3, with spin. That is PBE, a GGA functional, with the D3(BJ) correction for dispersion forces. DFT starts from a learned potential's guess (PET-MAD or PET-OMat) where that lies near the starting structure, and from the starting structure too where the guess goes far. A few collinear magnetic orders are tried wherever a moment survives, and the relaxation keeps the starting symmetry unless such an order lowers it. All this is at 0 K, for perfectly ordered crystals, without zero-point energy, spin–orbit coupling or a Hubbard U."}, "values": {"volume_Å3_per_atom": 25.14, "density_g_per_cm3": 4.74, "formation_energy_eV_per_atom": -0.679, "band_gap_eV": 1.2, "least_direct_gap_eV": 1.2, "magnetic_order": "none"}, "structure": {"cell": {"a": 12.682, "b": 7.363, "c": 12.652, "beta": 110.57}, "sites": [["Li", "4a", 0, 0.1009, 0], ["Li", "4a", 0.2174, 0.3018, 0.6747], ["In", "4a", 0.0296, 0.4013, 0.3207], ["In", "4a", 0.3487, 0.0706, 0.016], ["Ge", "4a", 0.2798, 0.2341, 0.2551], ["Se", "4a", 0.0251, 0.2519, 0.5066], ["Se", "4a", 0.1949, 0.2677, 0.059], ["Se", "4a", 0.2054, 0.9729, 0.3076], ["Se", "4a", 0.2401, 0.4863, 0.3493], ["Se", "4a", 0.4004, 0.2383, 0.6274], ["Se", "4a", 0.4758, 0.2511, 0.3025]], "relaxed_in": "PBE+D3", "starting_structure": "a measured one from the Crystallography Open Database", "before_relaxation": {"space_group": "Cc", "cell": {"a": 12.723, "b": 7.453, "c": 12.67, "beta": 109.83}, "sites": [["Li", "4a", 0, 0.099, 0], ["Li", "4a", 0.2073, 0.306, 0.6514], ["In", "4a", 0.0189, 0.4084, 0.3067], ["In", "4a", 0.3421, 0.0711, 0.0029], ["Ge", "4a", 0.2721, 0.2323, 0.2472], ["Se", "4a", 0.0131, 0.2558, 0.4877], ["Se", "4a", 0.1963, 0.264, 0.0536], ["Se", "4a", 0.1995, 0.9772, 0.3009], ["Se", "4a", 0.2247, 0.4853, 0.3295], ["Se", "4a", 0.3947, 0.2253, 0.6164], ["Se", "4a", 0.4654, 0.248, 0.299]]}}, "measured": ["Measured at an unlisted temperature: a = 12.723 Å, b = 7.453 Å, c = 12.670 Å and β = 109.83° (Yin et al., Inorganic Chemistry, 2012; COD 4329226). The relaxed volume is 2.1% smaller. In the measured cell, the relaxed fractional coordinates put every atom within 0.15 Å of its measured place."], "notes_on_the_results": {"notes": ["Relaxed Li₂In₂GeSe₆: space group Cc, 22 atoms in the primitive cell, 25.14 Å³ per atom, 4.74 g/cm³", "Neighbours: Li1 has 5 Se (4 at 2.61 to 2.65 and 1 at 3.24 Å) [distorted LiSe₅ trigonal bipyramid]. Li2 has 4 Se (1 at 2.63, 2 at 2.64 and 1 at 2.67 Å) [LiSe₄, with angles of 86 to 124°]. In1 and In2 have 4 Se at 2.62 to 2.65 Å [InSe₄, with angles of 88 to 119°]. Ge has 4 Se (1 at 2.34 and 3 at 2.35 Å) [GeSe₄ tetrahedron, angles 103 to 118°]. Se1 has 2 Li at 2.61 and 2.64 Å and 2 In at 2.62 and 2.63 Å. Se2, Se3 and Se6 have 1 Ge at 2.34 to 2.35 Å, 1 Li at 2.62 to 2.67 Å and 1 In at 2.64 to 2.65 Å. Se4 has 1 Ge at 2.35 Å, 2 Li at 2.64 and 3.24 Å and 1 In at 2.64 Å. Se5 has 2 In at 2.63 Å and 2 Li at 2.63 and 2.65 Å. The shortest Li–Ge distance is 3.57 Å, In–Ge 3.64 Å, In–In 3.92 Å and Li–In 3.99 Å.", "DFT ends in this structure both from the starting structure and from a learned potential's guess.", "Formation energy: −0.679 eV per atom, from bcc Li (space group Im-3m), fcc In (space group Fm-3m, not its usual form), Ge (space group Fd-3m) and trigonal Se (space group P3_121).", "Magnetism: no moments survive from a start with parallel spins.", "Band gap (PBE+D3): 1.20 eV, direct, at Γ."]}, "run_times": {"this_calculation": ["The learned potential PET-MAD, first guess at the structure, which DFT may not use (22 atoms): 12 s on 4 vCPUs (AMD EPYC).", "PBE+D3 single point, 3 runs (22 atoms): from 27 s (18 k-points, spin-polarised) to 48 s (75 k-points) on 4 vCPUs (AMD EPYC), summing to 1.7 min.", "PBE+D3 relaxation (22 atoms, 18 k-points, 7 steps): 14 s on 16 vCPUs (AMD EPYC).", "PBE+D3 relaxation (22 atoms, 15 k-points, 6 steps): 25 s on 4 vCPUs (AMD EPYC).", "PBE+D3 single point with band energies (22 atoms, 24 k-points, bands at 54 k-points): 17 s on 16 vCPUs (AMD EPYC).", "PBE+D3 single point with band energies, 2 runs (22 atoms, 24 k-points): 23 s (bands at 5 k-points) and 35 s (bands at 15 k-points) on 4 vCPUs (AMD EPYC).", "s-dftd3, D3 dispersion energies at several volumes (22 atoms): 1 s on 4 vCPUs (AMD EPYC).", "Together these used 21 vCPU-minutes."]}}